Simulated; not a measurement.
{"formula": "Y2Ir9B6", "space_group": "P6/mmm", "property": "optical response and colour of a metal", "method": {"name": "r²SCAN", "program": "dft", "known_error": "In our tests on 21 metals, its reflectance near 633 nm missed the measured one by 4 percentage points in the median, but by 19 to 28 in copper, TiN and AuAl₂, and in an earlier test by 38 in VN."}, "notes": ["The spectrum is that of independent particles, without local fields or spin–orbit coupling. The free electrons' damping isn't calculated, but taken as 0.1 eV. The transitions between bands are smeared by 0.1 eV, and their lifetimes, which would smooth peaks and dips, are left out.", "A reflectance is a flat surface's at normal incidence, and the colour is that of its mirror reflection in daylight. They and ε are means over polarisations. The film is free-standing and has that mean ε, and the sunlight is AM1.5G. The sphere is far smaller than the wavelength, and a value for a range is a mean over photon energy.", "The lowest plasmon is taken as the first energy at which ε₁ rises through zero with an ε₂ under 2, or under 5 if that zero is sharp. The strongest peak of energy loss can lie far higher. Over 8 eV ε₁ often grazes zero, so the plasmon can be many eV wide, and another zero could have counted. Its energy hasn't been tested against measurement."], "values": {"unscreened_plasma_energy_of_free_electrons_eV": 4.12, "least_unscreened_plasma_energy_over_polarisations_eV": 3.99, "polarisation_of_plasmon_and_onset": "none, as they are those of the mean ε", "lowest_plasmon_eV": 23.09, "interband_onset_eV": null, "reflectance_percent": {"450 nm": 44, "550 nm": 41, "633 nm": 42, "650 nm": 43}, "permittivity_at_633_nm": {"ε1": 6.2, "ε2": 13}, "interband_ε2": {"0.5 eV": 19, "0.75 eV": 13, "1 eV": 17, "1.25 eV": 24, "1.5 eV": 16, "2 eV": 12, "3 eV": 15, "5 eV": 11}, "colour_CIELAB": {"L*": 70, "a*": 1, "b*": -3, "C*": 3}, "sunlight_absorbed_by_an_opaque_piece_percent": 52, "daylight_through_a_10_nm_film_percent": 34, "width_of_hyperbolic_range_eV": 0.0, "absorption_of_a_small_sphere_in_water_um2_per_um3": {"400 to 700 nm": 12, "700 to 1350 nm": 6.4}, "mean_interband_ε2_from_800_to_2500_nm": 18}, "structure": {"cell": {"a": 5.61, "c": 8.595}, "sites": [["Y", "2e", 0, 0, 0.2019], ["Ir", "3f", 0.5, 0, 0], ["Ir", "6i", 0.5, 0, 0.3361], ["B", "2d", "1/3", "2/3", 0.5], ["B", "4h", "1/3", "2/3", 0.1676]], "relaxed_in": "r²SCAN", "starting_structure": "a calculated one from the Open Quantum Materials Database"}, "ground_state": {"method": "r²SCAN", "program": "dft", "energy_above_hull_meV_per_atom": 0, "magnetic_order": "none"}, "notes_on_the_results": {"notes": ["The free electrons' plasma energy is 4.12 eV (4.2 across c and 4.0 along c). The mean ε₁ first rises through zero at 0.85 eV, but with an ε₂ of 15 that is too damped to count as a plasmon. The lowest zero that is sharp, or has little loss, is the plasmon at 23.09 eV.", "Up to 8 eV, the mean ε₂ of the transitions between bands has local peaks of 27 at 1.2 eV and 16 at 2.7 eV. It is already over 1 at 0.3 eV, the lowest energy that is looked at, so no onset is given. A clear window, in which it stays under 1 just above the plasmon, is looked for only where the plasmon lies under 5 eV.", "At 633 nm, depending on the polarisation, it reflects 44% across c and 38% along c, a contrast of 6 points.", "The absorption of a small sphere of it in water has no strong, clear peak between 0.5 and 5 eV, but rises to 40 μm² per μm³ by 5 eV. The sphere's plasmon needs ε₁ near −3.5 and a small ε₂.", "From 7.09 eV to 7.78 eV, ε₁ is negative for one polarisation and positive for another, and that is the widest of several such stretches. But to count as hyperbolic it has to be larger in size than ε₂ in both, and no such range is 0.05 eV wide. Within that stretch it comes nearest at 7.60 eV, where ε is 0.62 + 6.6i across c and −2.2 + 7.6i along c."]}, "run_times": {"this_property": ["r²SCAN single point with independent-particle optics (17 atoms, 320 k-points, 226 bands, k·p interpolation between the k-points): 2.4 min on 4 vCPUs (AMD EPYC)."]}}